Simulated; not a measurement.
{"formula": "BaRuOF4", "space_group": "Pbcm", "property": "electric field gradients and quadrupole couplings", "method": {"name": "r²SCAN", "program": "dft", "known_error": "In our tests on 74 crystals, none a known magnet or with a U, 83 quadrupole couplings lay typically 10% from the measured ones, but small ones can be far off, and in four salts with nearly degenerate d orbitals Fe's Mössbauer splittings were mostly 1.6 to 3 times too large."}, "notes": ["The gradients are for atoms at rest. Vzz is the tensor's principal value of largest size. A coupling is the size of eQVzz/h, for the isotope's tabulated quadrupole moment Q (Stone, IAEA, INDC(NDS)-0833, 2021). A site's number counts its element's sites in the structure's order.", "The remaining notes are on the crystal's structure and ground state.", "r²SCAN can choose the wrong magnetic order, or give one to a crystal that really has none."], "caution": "Some of these results are doubtful; see the notes after them.", "values": {"sites": {"Ba": {"Vzz_1e21_V_per_m2": -2.03, "asymmetry": 0.99, "isotope": "137Ba", "quadrupole_coupling_size_MHz": 11.6, "highest_NQR_line_MHz": 6.69}, "Ru": {"Vzz_1e21_V_per_m2": -10.8, "asymmetry": 0.35, "isotope": "101Ru", "quadrupole_coupling_size_MHz": 120, "highest_NQR_line_MHz": 35.2}, "O": {"Vzz_1e21_V_per_m2": 7.16, "asymmetry": 0.54, "isotope": "17O", "quadrupole_coupling_size_MHz": 4.43, "highest_NQR_line_MHz": 1.26}, "F1": {"Vzz_1e21_V_per_m2": 11.1, "asymmetry": 0.25}, "F2": {"Vzz_1e21_V_per_m2": 14.4, "asymmetry": 0.22}, "F3": {"Vzz_1e21_V_per_m2": 9.5, "asymmetry": 0.26}}}, "structure": {"cell": {"a": 5.092, "b": 13.908, "c": 5.58}, "sites": [["Ba", "4d", 0.2372, 0.0922, 0.25], ["Ru", "4d", 0.1803, 0.8244, 0.25], ["O", "4c", 0.9584, 0.25, 0], ["F", "4d", 0.1254, 0.413, 0.25], ["F", "4d", 0.4909, 0.2559, 0.25], ["F", "8e", 0.3161, 0.5804, 0.5079]], "relaxed_in": "r²SCAN", "starting_structure": "a guess, made by putting other elements into another crystal's structure, and relaxing or resizing it with learned potentials"}, "ground_state": {"method": "r²SCAN", "program": "dft", "energy_above_hull_meV_per_atom": 7, "magnetic_order": "antiferromagnetic"}, "notes_on_the_results": {"notes": ["By Löwdin's projections, O's p orbital along the axis of Vzz holds 1.48 electrons, and the two across it 1.65 each on average. These counts move charge from anions to cations, so they compare only between sites with like neighbours, and to about 0.03 electron. In our tests an imbalance of under 0.2 electron followed the gradient poorly.", "The gradients are those of the magnetic state, whose order, uneven filling of the orbitals or slight distortion can give a site a gradient or an asymmetry that the structure's symmetry forbids. Where it makes a site's atoms differ, the largest is given. Vzz runs from +6.87 to +7.16 at O and from +9.11 to +9.50 at F3. An NQR line leaves out the hyperfine field of that order, which would split it.", "Where the asymmetry is near 1, Vzz's sign and axis say little.", "The remaining notes are on the crystal's structure and ground state.", "In its magnetic order, a distortion strains the crystal by up to 0.5% and shifts atoms by up to 0.02 Å, which is averaged out in the structure that is given.", "Without a U, the gap in r²SCAN of a compound with moments on an open d shell can be several times too narrow.", "The ground state leaves out spin–orbit coupling, which is strong on Ru, and can change or remove the moments, and with them the order and any gap."]}, "run_times": {"this_property": ["r²SCAN single point with electric field gradients (56 atoms, 60 k-points, spin-polarised): 99 s on 16 vCPUs (AMD EPYC).", "r²SCAN single point (56 atoms, 60 k-points, spin-polarised): 2.3 min on 16 vCPUs (AMD EPYC).", "Together these used 63 vCPU-minutes."]}}